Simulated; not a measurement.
{"formula": "Rb2TlUTe4", "space_group": "P2/m", "property": "orbital make-up of the electronic states", "method": {"name": "r²SCAN+rVV10, with Löwdin's projections of the states", "program": "our DFT code", "known_error": "In our tests on 61 crystals, our DFT code and VASP agreed within 0.05 eV on a centre and 1 point on a share nine times in ten, but another choice of orbitals often changes a share by 10 to 60% of itself, and typically moves a centre by 0.1 eV, or by 0.3 for an early metal's d and 0.7 for a metal's p."}, "notes": ["Our DFT code projects the states on free atoms' orbitals, made orthogonal by Löwdin's method, and our own script averages over energy, so counts and shares are approximate.", "A shell's centre is the mean energy of the middle 80% of its filled states, over all its element's atoms, and its marks are the means around their 10% and 90% points. Its count includes its share of the bonds, so a formally empty shell has one too.", "In reality the 5f states of U are much changed by spin–orbit coupling and by correlation, which are left out, so their figures are only a rough guide.", "Densities of states are of both spins, and are converged to about 5%, except beside narrow peaks and in dips. Those at the Fermi level are averaged over about 0.1 eV, so beside a steep edge they take in its tail.", "The empty d shell of Rb isn't projected on, though those of Ca, Sr and Ba are. So the other atoms' figures take in part of that weight, and can read up to about a fifth higher than they would beside one of those three.", "The rest of the states lies in shells that aren't named, such as most elements' outer s, or in no orbital, as between the atoms. Most metals' empty p shells aren't projected on, so their neighbours' counts and shares take in part of that weight.", "The d shell of U is wide enough to take in part of the neighbours' states, so its weight in the filled states and at the Fermi level can be too high.", "These states are calculated without spin–orbit coupling, which would split Rb 4p, Te 5p and Tl 6p.", "The remaining notes are on the crystal's structure and ground state.", "A partly filled 5f shell has several states in r²SCAN, and a calculation can end in one that is up to 0.1 eV per atom above the lowest, with another gap and another ranking of the magnetic orders. In our tests, r²SCAN's volumes for metals with moments on uranium ran from 4% too small to 7% too large.", "DFT can miss strong correlation in the 5f bands of uranium, so the real states at the Fermi level may be quite different.", "r²SCAN+rVV10 can give a metal moments that are too large, or that the real one lacks, and can choose the wrong order."], "caution": "The crystal's structure or ground state is in some doubt; see the notes after the results.", "structure": {"cell": {"a": 8.177, "b": 4.58, "c": 8.696, "beta": 107.17}, "sites": [["Rb", "1a", 0, 0, 0], ["Rb", "1e", 0.5, 0.5, 0], ["Tl", "1f", 0, 0.5, 0.5], ["U", "1g", 0.5, 0, 0.5], ["Te", "2m", 0.2613, 0, 0.7019], ["Te", "2n", 0.285, 0.5, 0.2992]], "relaxed_in": "r²SCAN+rVV10", "starting_structure": "a calculated one from the Alexandria database"}, "values": {"filled_shells": {"Rb 4p": {"electrons_per_atom": 6.0, "centre_eV": -11.41, "lower_mark_eV": -11.8, "upper_mark_eV": -10.8}, "Tl 6s": {"electrons_per_atom": 1.8, "centre_eV": -4.63, "lower_mark_eV": -6.5, "upper_mark_eV": -0.4}, "Tl 6p": {"electrons_per_atom": 1.3, "centre_eV": null, "lower_mark_eV": null, "upper_mark_eV": -1.2}, "U 6d": {"electrons_per_atom": 2.5, "centre_eV": null, "lower_mark_eV": null, "upper_mark_eV": -1.0}, "U 5f": {"electrons_per_atom": 2.9, "centre_eV": -0.8, "lower_mark_eV": -1.6, "upper_mark_eV": -0.3}, "Te 5s": {"electrons_per_atom": 1.7, "centre_eV": -10.26, "lower_mark_eV": -11.3, "upper_mark_eV": -9.1}, "Te 5p": {"electrons_per_atom": 4.5, "centre_eV": -1.75, "lower_mark_eV": -3.2, "upper_mark_eV": -0.7}}, "states_at_the_fermi_level_per_eV_per_atom": 0.46, "mean_states_per_eV_per_atom_in_ranges_from_the_fermi_level": {"−1.5 to 0 eV": 0.95, "−0.3 to 0 eV": 0.5, "0 to 0.3 eV": 0.31, "0 to 1.5 eV": 0.45}, "shares_at_the_fermi_level_percent": {"Te 5p": 48, "U 5f": 22, "Tl 6s": 19, "U 6d": 7, "Te 5s": 1, "Tl 6p": 1, "the rest": 2}, "states_at_the_fermi_level_per_eV_per_atom_of_its_element": {"Tl 6s": 0.68, "Tl 6p": 0.019, "U 6d": 0.27, "U 5f": 0.83, "Te 5s": 0.005, "Te 5p": 0.44}}, "ground_state": {"method": "r²SCAN+rVV10", "program": "our DFT code", "energy_above_hull_meV_per_atom": 42, "magnetic_order": "antiferromagnetic", "kind_of_order_is_decided_in_this_method": false}, "notes_on_the_results": {"notes": ["Part of Tl 6p lies far down, among the s bands, which pull its lower mark down to −10.4 eV, and can pull its centre too, which comes out at −3.63 eV, so neither is given as a value.", "Part of U 6d lies far down, among the s bands, which pull its lower mark down to −10.3 eV, and can pull its centre too, which comes out at −3.10 eV, so neither is given as a value.", "Energies are from the Fermi level, and states are counted down to −12 eV, or −17 for Rb 4p, Tl 6s, Tl 6p, U 6d, Te 5s and Te 5p. A shell may have gaps between its marks, so its centre is a mean and needn't be a level. Weight in a distant band can pull a mark far out, and the centre too.", "Within 1.5 eV of the Fermi level the density of states, per eV and atom and averaged over about 0.1 eV, is highest (1.44) at −0.65 eV. It stays above half of that from −2.78 to −0.53 eV, which reaches beyond those 1.5 eV. Within 1.5 eV of the Fermi level it is lowest (0.13) at +0.35 eV.", "The remaining notes are on the crystal's structure and ground state.", "The ground state's moments on uranium are the spins alone, without the orbital moments that spin–orbit coupling brings. The real moments on uranium, and their order, may be quite different, and in many such metals they vanish.", "The magnetic order is undecided, since the lowest states are too close to rank with confidence."]}, "run_times": {"this_property": ["Our DFT code, r²SCAN+rVV10 single point with density of states (16 atoms, 120 k-points, 448-point k-mesh for the density of states, spin-polarised): 5.1 min on 16 vCPUs (Intel Xeon)."]}}